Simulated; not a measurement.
{"material": "amorphous Sn₆₆Zn₃₄ oxide", "nominal_atomic_percent": {"O": 62.41, "Sn": 24.81, "Zn": 12.78}, "how_its_cells_were_made": "The learned potential PET-MAD-S 1.6 cooled 6 melts of about 101 atoms (starting temperature 3400 to 3700 K) at 74 to 82 K/ps, with its pressure corrected to DFT's, to 45% of their starting temperature, and then to 300 K in a few ps. VASP, in r²SCAN+rVV10 without spin, then relaxed each glass's atoms and volume at 0 K. Springs kept the hot anions from pairing. So fast a quench leaves more disorder than a real glass has, and the composition may really crystallise or unmix.", "cell": "Number 2 of 6. One cell's values scatter about the glass's.", "atoms_in_the_cell": {"O": 63, "Sn": 25, "Zn": 13}, "structure": {"method": "A learned potential's quench, last relaxed in r²SCAN+rVV10 by our DFT code.", "cubic_cell_side_angstrom": 10.76, "positions_angstrom": {"O": [[1.86, 2.7, 7.89], [8.72, 1.28, 2.7], [4.09, 8.85, 3.28], [1.0, 4.9, 2.3], [6.87, 6.05, 7.52], [7.32, 2.89, 5.22], [4.26, 8.91, 10.43], [9.71, 7.0, 2.19], [7.42, 8.66, 8.88], [3.46, 5.33, 6.87], [4.6, 2.53, 9.3], [5.96, 5.99, 10.48], [4.39, 2.81, 6.59], [9.42, 8.72, 5.48], [4.15, 3.88, 1.18], [3.16, 5.22, 9.67], [4.72, 7.55, 8.25], [0.68, 6.28, 0.32], [8.12, 6.24, 4.98], [6.26, 10.74, 2.55], [10.23, 0.66, 10.49], [7.34, 0.32, 10.29], [10.33, 10.13, 2.17], [6.02, 7.29, 3.21], [0.92, 10.48, 8.39], [1.86, 9.18, 0.53], [3.41, 6.61, 1.18], [6.33, 2.83, 2.46], [5.15, 0.24, 4.85], [5.62, 5.14, 5.36], [9.75, 3.23, 0.72], [4.08, 10.29, 8.17], [7.1, 3.02, 10.64], [0.78, 2.18, 2.92], [0.77, 6.05, 5.4], [9.96, 8.48, 10.42], [7.97, 8.88, 3.24], [7.92, 0.09, 5.22], [10.18, 2.84, 8.72], [7.6, 3.13, 7.87], [1.93, 7.71, 8.82], [2.69, 0.27, 5.91], [7.64, 5.36, 1.75], [2.42, 0.72, 10.17], [4.18, 0.89, 1.45], [0.88, 5.49, 7.97], [9.76, 7.64, 7.8], [2.43, 10.72, 3.28], [0.24, 0.04, 4.91], [1.56, 3.39, 5.31], [3.58, 7.66, 5.65], [3.57, 2.51, 3.95], [1.31, 8.56, 6.15], [9.39, 4.92, 6.72], [6.26, 8.53, 5.83], [9.98, 2.27, 6.01], [9.04, 10.66, 7.71], [3.29, 5.42, 3.78], [1.36, 8.08, 3.2], [1.74, 3.06, 0.13], [9.07, 5.62, 10.02], [6.4, 0.74, 7.45], [9.38, 4.41, 3.32]], "Sn": [[2.48, 9.21, 4.61], [4.19, 6.89, 10.07], [6.04, 9.29, 3.93], [8.86, 9.99, 9.61], [5.03, 1.43, 3.19], [7.42, 4.55, 6.32], [10.69, 6.77, 9.29], [9.81, 5.1, 1.39], [4.5, 0.82, 6.7], [0.86, 1.59, 9.24], [3.56, 2.18, 0.14], [9.77, 6.82, 5.99], [7.91, 6.84, 3.12], [8.18, 1.56, 6.59], [3.77, 4.13, 5.19], [0.32, 8.4, 1.45], [6.11, 4.34, 0.94], [5.29, 6.86, 6.47], [0.25, 3.68, 7.05], [2.52, 9.62, 9.35], [10.35, 1.46, 1.56], [2.32, 4.94, 0.76], [9.32, 10.22, 3.96], [1.75, 1.41, 4.5], [2.1, 6.85, 6.91]], "Zn": [[8.08, 3.02, 3.47], [5.63, 9.39, 8.96], [7.85, 9.28, 6.72], [7.26, 1.11, 1.26], [8.7, 3.61, 9.64], [6.43, 1.91, 9.09], [0.29, 3.85, 3.91], [3.33, 9.82, 1.65], [1.54, 6.24, 3.63], [4.21, 6.86, 2.93], [0.06, 9.97, 6.73], [7.46, 6.67, 9.28], [3.48, 3.81, 8.25]]}}, "density": {"method": "The volume that VASP's r²SCAN+rVV10 gave after the learned potential's quench.", "known_error": "It was 4% from the measured density (root mean square) in 45 oxide glasses and dense films.", "g_per_cm3": 6.43}, "thermal_conductivity": {"method": "Calculated by the harmonic theory of Allen and Feldman, in r²SCAN+rVV10 without spin, by our plane-wave PAW DFT code. That relaxed the cell's atoms again at its volume, to 0.003 eV/Å, and found its force constants by perturbation theory, at 500 eV and Γ. They were interpolated to 4×4×4 wavevectors, with the long-ranged forces of the Born charges. A mode's diffusivity sums its couplings to the others by the heat flux, and we gave that sum's delta function a Gaussian's standard deviation of 1 meV, which is four spacings of the lower half of the modes. The modes have Bose–Einstein statistics, and the structure is frozen at every temperature. Anharmonicity, the long free paths of sound waves, any electrons' heat and a film's interfaces are left out.", "known_error": "It usually reads low, and it failed its check on films. For about 55 bulk oxide glasses at room temperature, it gave a median 0.8 of the measured value, and 0.65 to 1.1 for eight in ten. About a quarter of those were measured as diffusivities, which we multiplied by our own heat capacities. For 19 oxide and nitride films the median was 0.8 too, but that range was 0.5 to 1.6, and it predicted the changes between one laboratory's films no better than assuming none. In–Zn and In–Ga–Zn oxides read 0.45 to 0.75, and no oxide of Hf or Zr could be checked. Other temperatures are nearly unchecked, and the cold values can be much lower still, as Si₃N₄'s was at 100 K.", "at_300_k_w_per_m_k": 0.857, "along_x_y_and_z_at_300_k_w_per_m_k": [0.844, 0.912, 0.816], "by_temperature_w_per_m_k": {"100 K": 0.482, "150 K": 0.633, "200 K": 0.736, "250 K": 0.808, "300 K": 0.857, "400 K": 0.919, "500 K": 0.952, "600 K": 0.972}}, "dielectric_response": {"method": "Perturbation theory in r²SCAN+rVV10 by our DFT code, on a shifted 2×2×2 mesh, with the ions' part from the harmonic modes at Γ. One soft mode can dominate that part in a cell.", "known_error": "These weren't themselves checked against measurements. In 356 oxide cells both constants were a median 2% above those of a method in VASP, whose static constant erred by about 25% against measured oxides. That one was 1.6 to 1.8 times too high for five of nine films with much La or Zr, and only 0.4 to 0.6 of the four highest measured constants, those of Nb₂O₅, SrTa₂O₆, LaLuO₃ and a bismuth borate.", "electronic_dielectric_constant": 4.37, "static_dielectric_constant": 14.9, "mean_born_charges_e": {"O": -2.08, "Sn": 4.08, "Zn": 2.24}}, "run_times": ["r²SCAN+rVV10 relaxation, perturbation theory with a field and Allen–Feldman sums in our DFT code (101 atoms): 553 s on 16 vCPUs (AMD EPYC)."]}